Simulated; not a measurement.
{"formula": "VIr2Al8", "space_group": "Immm", "property": "optical response and colour of a metal", "method": {"name": "r²SCAN", "program": "dft", "known_error": "In our tests on 21 metals, its reflectance near 633 nm missed the measured one by 4 percentage points in the median, but by 19 to 28 in copper, TiN and AuAl₂, and in an earlier test by 38 in VN."}, "notes": ["The spectrum is that of independent particles, without local fields or spin–orbit coupling. The free electrons' damping isn't calculated, but taken as 0.1 eV. The transitions between bands are smeared by 0.1 eV, and their lifetimes, which would smooth peaks and dips, are left out.", "A reflectance is a flat surface's at normal incidence, and the colour is that of its mirror reflection in daylight. They and ε are means over polarisations. The film is free-standing and has that mean ε, and the sunlight is AM1.5G. The sphere is far smaller than the wavelength, and a value for a range is a mean over photon energy. The dip is the lowest clear local minimum from 390 to 750 nm, and its place is only rough.", "The lowest plasmon is taken as the first energy at which ε₁ rises through zero with an ε₂ under 2, or under 5 if that zero is sharp. The strongest peak of energy loss can lie far higher. Over 8 eV ε₁ often grazes zero, so the plasmon can be many eV wide, and another zero could have counted. Its energy hasn't been tested against measurement."], "structure": {"cell": {"a": 3.962, "b": 7.46, "c": 11.116}, "sites": [["V", "2a", 0, 0, 0], ["Ir", "4i", 0, 0, 0.3001], ["Al", "4h", 0, 0.1901, 0.5], ["Al", "4j", 0.5, 0, 0.1522], ["Al", "8l", 0, 0.2762, 0.1585]], "relaxed_in": "r²SCAN", "starting_structure": "a calculated one from the Alexandria database"}, "values": {"unscreened_plasma_energy_of_free_electrons_eV": 2.62, "least_unscreened_plasma_energy_over_polarisations_eV": 1.44, "polarisation_of_plasmon_and_onset": "along a", "lowest_plasmon_eV": 19.05, "interband_onset_eV": null, "reflectance_percent": {"450 nm": 47, "550 nm": 45, "633 nm": 47, "650 nm": 48}, "permittivity_at_633_nm": {"ε1": 9.5, "ε2": 17}, "dip_in_reflectance": {"wavelength_nm": 520, "reflectance_percent": 44}, "interband_ε2": {"0.5 eV": 8.4, "0.75 eV": 13, "1 eV": 19, "1.25 eV": 20, "1.5 eV": 23, "2 eV": 17, "3 eV": 21, "5 eV": 13}, "colour_CIELAB": {"L*": 73, "a*": 3, "b*": -2, "C*": 3}, "sunlight_absorbed_by_an_opaque_piece_percent": 51, "daylight_through_a_10_nm_film_percent": 26, "width_of_hyperbolic_range_eV": 0.16, "absorption_of_a_small_sphere_in_water_um2_per_um3": {"400 to 700 nm": 9.2, "700 to 1350 nm": 3.6}, "mean_interband_ε2_from_800_to_2500_nm": 17}, "ground_state": {"method": "r²SCAN", "program": "dft", "energy_above_hull_meV_per_atom": 10, "magnetic_order": "none"}, "notes_on_the_results": {"notes": ["The free electrons' plasma energy is 2.62 eV (3.9 along a, 1.4 along b and 1.8 along c). The plasmon is given for light polarised along a, where the crystal conducts best. That polarisation's ε₁ first rises through zero at 0.65 eV, but with an ε₂ of 17 that is too damped to count as a plasmon. The lowest zero that is sharp, or has little loss, is the plasmon at 19.05 eV.", "Up to 8 eV, the mean ε₂ of the transitions between bands has local peaks of 23 at 1.5 eV and 21 at 3.0 eV. For light polarised along a, the ε₂ of the transitions between bands is already over 1 at 0.3 eV, the lowest energy that is looked at, so no onset is given. A clear window, in which it stays under 1 just above the plasmon, is looked for only where the plasmon lies under 5 eV.", "At 633 nm, depending on the polarisation, it reflects 45% along a, 52% along b and 45% along c, a contrast of 6 points by the unrounded values.", "The absorption of a small sphere of it in water has no strong, clear peak between 0.5 and 5 eV, but rises to 39 μm² per μm³ by 5 eV. The sphere's plasmon needs ε₁ near −3.5 and a small ε₂.", "From 0.37 eV to 0.53 eV the crystal is hyperbolic: ε₁ is negative for one polarisation and positive for another, and in both larger in size than ε₂. The loss matters least at 0.43 eV, where ε is −47 + 30i along a, 18 + 12i along b and 9.6 + 11i along c. Its lower end is set by the positive ε₁, and just beyond it ε is 14 + 15i along b. Its upper end is set by the negative ε₁, and just beyond it ε is −18 + 19i along a."]}, "run_times": {"this_property": ["r²SCAN single point with independent-particle optics (11 atoms, 384 k-points, 66 empty bands): 26 min on 4 vCPUs (AMD EPYC)."]}}